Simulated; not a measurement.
{"formula": "LiC5H3O2N4·2H2O", "space_group": "P1", "property": "orbital make-up of the electronic states", "method": {"name": "r²SCAN+rVV10, with Löwdin's projections of the states", "program": "our DFT code", "known_error": "In our tests on 61 crystals, our DFT code and VASP agreed within 0.05 eV on a centre and 1 point on a share nine times in ten, but another choice of orbitals often changes a share by 10 to 60% of itself, and typically moves a centre by 0.1 eV, or by 0.3 for an early metal's d and 0.7 for a metal's p."}, "notes": ["Our DFT code projects the states on free atoms' orbitals, made orthogonal by Löwdin's method, and our own script averages over energy, so counts and shares are approximate.", "A shell's centre is the mean energy of the middle 80% of its filled states, over all its element's atoms, and its marks are the means around their 10% and 90% points. Its count includes its share of the bonds, so a formally empty shell has one too.", "Energies are from the valence-band top, and states are counted down to −12 eV. A shell may have gaps between its marks, so its centre is a mean and needn't be a level. Weight in a distant band can pull a mark far out, and the centre too.", "The shares of the highest filled and the lowest empty state are means over any states that are degenerate with them. Those within 0.3 eV can differ, since a flatter band nearby can outweigh that state.", "The rest of the states lies in shells that aren't named, such as most elements' outer s, or in no orbital, as between the atoms. Most metals' empty p shells aren't projected on, so their neighbours' counts and shares take in part of that weight.", "The remaining notes are on the crystal's structure and ground state.", "The gap in r²SCAN+rVV10 is typically 20 to 30% too narrow, by our tests."], "caution": "Some of these results are doubtful; see the notes after them.", "values": {"filled_shells": {"C 2p": {"electrons_per_atom": 2.1, "centre_eV": -6.02, "lower_mark_eV": -10.1, "upper_mark_eV": -1.1}, "O 2p": {"electrons_per_atom": 4.9, "centre_eV": -4.2, "lower_mark_eV": -8.2, "upper_mark_eV": -1.7}, "N 2p": {"electrons_per_atom": 3.6, "centre_eV": -5.07, "lower_mark_eV": -10.3, "upper_mark_eV": -1.6}, "H 1s": {"electrons_per_atom": 0.4, "centre_eV": -7.74, "lower_mark_eV": -10.2, "upper_mark_eV": -5.0}}, "shares_within_0.3_eV_of_the_valence_band_top_percent": {"C 2p": 50, "N 2p": 26, "O 2p": 23, "the rest": 1}, "shares_within_0.3_eV_of_the_conduction_band_bottom_percent": {"C 2p": 56, "N 2p": 26, "O 2p": 11, "the rest": 7}, "shares_of_the_highest_filled_state_percent": {"C 2p": 51, "O 2p": 25, "N 2p": 23, "the rest": 1}, "shares_of_the_lowest_empty_state_percent": {"C 2p": 55, "N 2p": 24, "O 2p": 12, "the rest": 8}}, "structure": {"cell": {"a": 4.434, "b": 5.44, "c": 8.351, "alpha": 105.48, "beta": 103.2, "gamma": 94.7}, "sites": [["Li", "1a", -0.0038, 0.0018, 0.0005], ["C", "1a", 0.1162, 0.6483, 0.5011], ["C", "1a", 0.2314, 0.6192, 0.7643], ["C", "1a", 0.7942, 0.9838, 0.5326], ["C", "1a", 0.93, 0.7681, 0.264], ["C", "1a", 0.9769, 0.822, 0.6062], ["O", "1a", 0.3772, 0.2153, 0.166], ["O", "1a", 0.6456, 0.1468, 0.6044], ["O", "1a", 0.7402, 0.2554, 0.9455], ["O", "1a", 0.8858, 0.7556, 0.1067], ["N", "1a", 0.0528, 0.8007, 0.7713], ["N", "1a", 0.1019, 0.6138, 0.3342], ["N", "1a", 0.2767, 0.5209, 0.6047], ["N", "1a", 0.7877, 0.9469, 0.3617], ["H", "1a", 0.3025, 0.3752, 0.2219], ["H", "1a", 0.3364, 0.5517, 0.8715], ["H", "1a", 0.4111, 0.3791, 0.5733], ["H", "1a", 0.4986, 0.2528, 0.0886], ["H", "1a", 0.6471, 0.0503, 0.2973], ["H", "1a", 0.6917, 0.2129, 0.8187], ["H", "1a", 0.8249, 0.4414, 0.993]], "relaxed_in": "r²SCAN+rVV10", "starting_structure": "a measured one from the Crystallography Open Database"}, "ground_state": {"method": "r²SCAN+rVV10", "program": "our DFT code", "energy_above_hull_meV_per_atom": 81, "magnetic_order": "none"}, "notes_on_the_results": {"notes": ["What a shell has below the lowest energy that is counted, as in the 2s bands of N, O and F, is left out, so its count can be short. That limit may run through a band here, so the marks and centres of C 2p, N 2p and H 1s may depend on it.", "The remaining notes are on the crystal's structure and ground state.", "Its volume ends 5% smaller than in the measured structure from which it began. The calculation leaves out thermal and zero-point expansion."]}, "run_times": {"this_property": ["Our DFT code, r²SCAN+rVV10 single point with density of states (21 atoms, 120 k-points, 1,001-point k-mesh for the density of states): 57 s on 16 vCPUs (AMD EPYC)."]}}